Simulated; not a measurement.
{"formula": "BaAl3", "space_group": "P6_3/mmc", "property": "optical response and colour of a metal", "method": {"name": "r²SCAN", "program": "dft", "known_error": "In our tests on 21 metals, its reflectance near 633 nm missed the measured one by 4 percentage points in the median, but by 19 to 28 in copper, TiN and AuAl₂, and in an earlier test by 38 in VN."}, "notes": ["The spectrum is that of independent particles, without local fields or spin–orbit coupling. The free electrons' damping isn't calculated, but taken as 0.1 eV. The transitions between bands are smeared by 0.1 eV, and their lifetimes, which would smooth peaks and dips, are left out.", "A reflectance is a flat surface's at normal incidence, and the colour is that of its mirror reflection in daylight. They and ε are means over polarisations. The film is free-standing and has that mean ε, and the sunlight is AM1.5G. The sphere is far smaller than the wavelength, and a value for a range is a mean over photon energy. The dip is the lowest clear local minimum from 390 to 750 nm, and its place is only rough.", "The lowest plasmon is taken as the first energy at which ε₁ rises through zero with an ε₂ under 2, or under 5 if that zero is sharp. The strongest peak of energy loss can lie far higher. Over 8 eV ε₁ often grazes zero, so the plasmon can be many eV wide, and another zero could have counted. Its energy hasn't been tested against measurement."], "values": {"unscreened_plasma_energy_of_free_electrons_eV": 4.0, "least_unscreened_plasma_energy_over_polarisations_eV": 2.35, "polarisation_of_plasmon_and_onset": "along c", "lowest_plasmon_eV": 10.83, "interband_onset_eV": null, "reflectance_percent": {"450 nm": 55, "550 nm": 54, "633 nm": 57, "650 nm": 57}, "permittivity_at_633_nm": {"ε1": 1.6, "ε2": 17}, "dip_in_reflectance": {"wavelength_nm": 430, "reflectance_percent": 53}, "interband_ε2": {"0.5 eV": 60, "0.75 eV": 20, "1 eV": 11, "1.25 eV": 12, "1.5 eV": 15, "2 eV": 17, "3 eV": 15, "5 eV": 5.3}, "colour_CIELAB": {"L*": 79, "a*": 0, "b*": -1, "C*": 1}, "sunlight_absorbed_by_an_opaque_piece_percent": 44, "daylight_through_a_10_nm_film_percent": 27, "width_of_hyperbolic_range_eV": 0.02, "absorption_of_a_small_sphere_in_water_um2_per_um3": {"400 to 700 nm": 13, "700 to 1350 nm": 5.0}, "mean_interband_ε2_from_800_to_2500_nm": 19}, "structure": {"cell": {"a": 7.444, "c": 4.576}, "sites": [["Ba", "2c", "1/3", "2/3", 0.25], ["Al", "6h", 0.8767, 0.7534, 0.25]], "relaxed_in": "r²SCAN", "starting_structure": "a calculated one from the Open Quantum Materials Database"}, "ground_state": {"method": "r²SCAN", "program": "dft", "energy_above_hull_meV_per_atom": 87, "magnetic_order": "none"}, "notes_on_the_results": {"notes": ["The free electrons' plasma energy is 4.00 eV (2.3 across c and 6.1 along c). The plasmon is given for light polarised along c, where the crystal conducts best. With the transitions between bands, the lowest plasmon lies at 10.83 eV, where that polarisation's ε₁ rises through zero and ε₂, with the free electrons' part, is 0.23.", "Up to 8 eV, the mean ε₂ of the transitions between bands has a local peak of 17 at 2.4 eV. For light polarised along c, the ε₂ of the transitions between bands is already over 1 at 0.3 eV, the lowest energy that is looked at, so no onset is given. A clear window, in which it stays under 1 just above the plasmon, is looked for only where the plasmon lies under 5 eV.", "At 633 nm, by axis, ε is 11 + 19i across c and −17 + 14i along c. Depending on the polarisation, it reflects 48% across c and 75% along c, a contrast of 28 points by the unrounded values.", "The absorption of a small sphere of it in water has no strong, clear peak between 0.5 and 5 eV, but rises to 104 μm² per μm³ by 5 eV. The sphere's plasmon needs ε₁ near −3.5 and a small ε₂.", "From 0.93 eV to 3.10 eV, ε₁ is negative for one polarisation and positive for another. But to count as hyperbolic it has to be larger in size than ε₂ in both, and no such range is 0.05 eV wide. Within that stretch it comes nearest at 1.32 eV, where ε is 10 + 10i across c and −20 + 19i along c."]}, "run_times": {"this_property": ["r²SCAN single point with independent-particle optics (8 atoms, 360 k-points, 91 bands, k·p interpolation between the k-points): 68 s on 4 vCPUs (Intel Xeon)."]}}